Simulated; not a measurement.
{"formula": "FeZn2Ga", "space_group": "I4/mmm", "property": "magnetic ground state among collinear orders", "method": {"name": "r²SCAN", "program": "dft", "known_error": "On metals of V to Ni other than oxides and halides in our tests, it told rightly whether a magnet has a net moment or is an antiferromagnet in 82 of 96, made strong magnets' net moments 14% too large on average, and gave moments to 13 of 22 that have no magnetic order. Its competing phases and elements may have used any of our builds. Put on one zero, their energies agreed within 0.13 meV per atom in nine of ten, but about one magnetic run in fifty ended in another state."}, "notes": ["The moments are spins alone, and a site's is that within a sphere whose radius is about 0.4 of its atom's shortest bond.", "r²SCAN puts the magnetic metals Cr, Fe and Co too low in energy beside many of their compounds, so one that has been made can seem unstable, most of all where that element is among its competing phases.", "Plain r²SCAN's moments in the antiferromagnetic metals that we tested were about right where the measured ones are large, but 1 to 2 μB too high where those are about 2 μB or less. Plain r²SCAN also gives moments, small or large, to many metals that have no magnetic order."], "caution": "Some of these results are doubtful; see the notes after them.", "structure": {"cell": {"a": 3.612, "c": 8.13}, "sites": [["Fe", "2a", 0, 0, 0], ["Zn", "4d", 0, 0.5, 0.25], ["Ga", "2b", 0, 0, 0.5]], "relaxed_in": "r²SCAN", "starting_structure": "a calculated one from the Alexandria database"}, "values": {"magnetic_order": "antiferromagnetic", "kind_of_order_is_decided_in_this_method": true, "net_moment_μB_per_formula_unit": 0.0, "site_moments_μB": {"Fe": [2.25, -2.25], "Ga": [0.06, -0.06]}, "list_of_orders": [{"order": "the ground state's order (spins opposed in none of the Fe–Fe pairs at 3.54 Å, none at 3.70 Å and all at 4.80 Å)", "energy_meV_per_magnetic_atom": -99}, {"order": "spins opposed in all of the Fe–Fe pairs at 3.54 Å, none at 3.70 Å and half at 4.80 Å", "energy_meV_per_magnetic_atom": -25}, {"order": "spins opposed in all of the Fe–Fe pairs at 3.54 Å, all at 3.70 Å and half at 4.80 Å", "energy_meV_per_magnetic_atom": -14.1}, {"order": "parallel spins", "energy_meV_per_magnetic_atom": 0}]}, "ground_state": {"method": "r²SCAN", "program": "dft", "energy_above_hull_meV_per_atom": 64}, "notes_on_the_results": {"notes": ["By their coarse meshes of k-points, the list's energies can be several meV off.", "The crystal's relaxation moved far from the starting structure.", "The crystal's relaxation began in space group Immm with 4 atoms in the primitive cell, and ended within 0.03 Å of the higher symmetry of space group I4/mmm.", "Spins are parallel out to 3.61 Å, and opposed in all of the Fe–Fe pairs at 4.80 Å and in none at 5.11 Å. The spins form alternating (001) layers, 4.1 Å apart.", "This is the lowest state found from 19 collinear starts. The list's distances and energies, per Fe, are from rougher runs with fewer k-points, on one structure close to the final one. With the two compared states relaxed and with the full k-points, this state lies 96 meV per Fe below parallel spins. The list leaves out further states, from +3.4 up."]}}